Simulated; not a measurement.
{"formula": "AlP", "space_group": "F-43m", "property": "the electronic and static permittivities, Born charges and optical vibrations at Γ", "method": {"name": "the dielectric response, starting from the crystal as relaxed in r²SCAN0", "program": "our DFT code", "run_in": "r²SCAN0", "by_quantity": ["birefringence: r²SCAN0, of the electrons alone, at long wavelengths; in size", "refractive index: r²SCAN0, of the electrons alone, at long wavelengths"], "in_general": "Perturbation theory gives the electronic permittivity and, except in most magnets, the Born charges. Where it can't take the ground state's functional, another stands in. Harmonic vibrations give the ions' part. Against measurements, r²SCAN's electronic permittivity was typically 5% off (HSE06's 2%), at worst 31% high or 66% low, and the top frequency 3%. Across 120 crystals, r²SCAN's static permittivity was typically 4% off below 20, and 21% above. Our DFT code gives the electrons' response and force constants. A repeat uses VASP. Our own scripts take slopes where runs give only forces or Berry phases, impose symmetry and sum rules, find the modes, and apply Gonze and Lee's formulas.", "caveats": ["Our DFT code calculated the response to a field and the vibrations at Γ by perturbation theory in r²SCAN0, for the relaxed crystal. The field's k-mesh was a little too coarse. So the response is corrected by two thirds of the change that r²SCAN shows from that mesh to a converged one, since HSE06's electronic permittivity changed by about that share in our tests."]}, "values": {"electronic_permittivity": 6.82, "static_permittivity": 8.9, "refractive_index": 2.611, "birefringence": 0, "lowest_optical_vibration_at_Γ_in_cm⁻¹": 449, "highest_vibration_at_Γ_without_the_longitudinal_shift_in_cm⁻¹": 449, "highest_vibration_at_Γ_with_the_longitudinal_shift_in_cm⁻¹": 515}, "structure": {"cell": {"a": 5.463}, "sites": [["Al", "4a", 0, 0, 0], ["P", "4c", 0.25, 0.25, 0.25]], "relaxed_in": "r²SCAN0", "starting_structure": "a measured one from the Crystallography Open Database"}, "notes_on_the_results": {"notes": ["Our DFT code calculated the response to a field and the vibrations at Γ by perturbation theory in r²SCAN0, for the relaxed crystal. The field's k-mesh was a little too coarse. So the response is corrected by two thirds of the change that r²SCAN shows from that mesh to a converged one, since HSE06's electronic permittivity changed by about that share in our tests. Uncorrected, its mean is 6.66.", "Electronic permittivity ε∞, with the ions held: 6.82. Well below the gap and above the vibrations, the mean gives a refractive index of 2.611.", "Born charges in e, as means over directions: Al +2.26, P −2.26.", "Static permittivity, with the ions free and the cell held: 8.94. The ions' part comes from the vibration at 449 cm⁻¹, whose kinetic energy is 53% Al and 47% P.", "Optical vibrations at Γ, without the longitudinal shift, in cm⁻¹: 449* (×3). Those marked * are infrared-active. With the field that a long polar wave brings, the highest frequency in any direction is 515 cm⁻¹."]}, "run_times": {"this_calculation": ["Our DFT code, r²SCAN0 DFPT Γ-point phonons with their ground state (2 atoms, 6×6×6 k-mesh): 14 s on 16 vCPUs (Intel Xeon).", "Our DFT code, r²SCAN0 single point (2 atoms, 4×4×4 k-mesh): 2 s on 16 vCPUs (Intel Xeon).", "Our DFT code, r²SCAN0 DFPT permittivity and Born charges with their ground state, 2 runs (2 atoms): 10 s (6×6×6 k-mesh) and 11 s (4×4×4 k-mesh) on 16 vCPUs (Intel Xeon).", "Our DFT code, r²SCAN DFPT permittivity and Born charges with their ground state, 2 runs (2 atoms, 6×6×6 k-mesh): 2 s and 11 s (6×6×6 k-mesh for the field's response in a reduced basis) on 4 vCPUs (Intel Xeon).", "Together these used 11 vCPU-minutes."]}}